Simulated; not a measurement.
{"formula": "KNaZnS2", "space_group": "C2/c", "property": "electric field gradients and quadrupole couplings", "method": {"name": "r²SCAN+rVV10", "program": "dft", "known_error": "In our tests on 74 crystals, 83 quadrupole couplings of various elements lay typically 10% from the measured ones, and within 25% four times in five, though small ones can be far off."}, "notes": ["The gradients are for atoms at rest. Vzz is the tensor's principal value of largest size. A coupling is the size of eQVzz/h, for the isotope's tabulated quadrupole moment Q (Stone, IAEA, INDC(NDS)-0833, 2021).", "The remaining notes are on the crystal's structure and ground state.", "The gap in r²SCAN+rVV10 is typically 20 to 30% too narrow, by our tests."], "caution": "Some of these results are doubtful; see the notes after them.", "values": {"sites": {"K": {"Vzz_1e21_V_per_m2": -1.86, "asymmetry": 0.97, "isotope": "39K", "quadrupole_coupling_size_MHz": 2.71, "highest_NQR_line_MHz": 1.55}, "Na": {"Vzz_1e21_V_per_m2": 0.73, "asymmetry": 0.53, "Vzz_axis": "along c", "isotope": "23Na", "quadrupole_coupling_size_MHz": 1.83, "highest_NQR_line_MHz": 0.956}, "Zn": {"Vzz_1e21_V_per_m2": -3.11, "asymmetry": 0.13, "isotope": "67Zn", "quadrupole_coupling_size_MHz": 9.19, "highest_NQR_line_MHz": 2.75}, "S": {"Vzz_1e21_V_per_m2": -4.56, "asymmetry": 0.82, "isotope": "33S", "quadrupole_coupling_size_MHz": 7.65, "highest_NQR_line_MHz": 4.23}}}, "structure": {"cell": {"a": 8.36, "b": 11.111, "c": 6.434, "beta": 126.46}, "sites": [["K", "4e", 0, 0.1231, 0.25], ["Na", "4e", 0, 0.7664, 0.25], ["Zn", "4e", 0, 0.4946, 0.25], ["S", "8f", 0.1883, 0.3923, 0.1469]], "relaxed_in": "r²SCAN+rVV10", "starting_structure": "a calculated one, made by putting other elements into a structure from the Materials Project or the Crystallography Open Database and relaxing it with the learned potential PET-OMat"}, "ground_state": {"method": "r²SCAN+rVV10", "program": "dft", "energy_above_hull_meV_per_atom": 31, "magnetic_order": "none"}, "notes_on_the_results": {"notes": ["Where the asymmetry is near 1, Vzz's sign and axis say little."]}, "run_times": {"this_property": ["r²SCAN+rVV10 single point with electric field gradients (10 atoms, 168 k-points): 5 s on 16 vCPUs (AMD EPYC)."]}}